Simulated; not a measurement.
{"formula": "TbMoB4", "space_group": "Pbam", "property": "effective masses", "method": {"name": "r²SCAN without spin–orbit coupling or phonons, as the bare bands' conductivity masses, averaged over each edge's carriers at 300 K", "program": "Our DFT code and BoltzTraP2 26.3.1"}, "notes": ["A carrier's mass is the harmonic mean over directions.", "The distance to the next band is the least at one k-point, among the states within 0.1 eV of the edge.", "Real 4f levels, which are left out, can lie within the gap, and then take the place of a band edge.", "Coordinates of k are in the reciprocal axes of the conventional cell.", "The remaining notes are on the crystal's structure and ground state.", "Tb is calculated as trivalent, with its 4f electrons held in the core, so their moment and levels are left out. Its PAW file is pslibrary's, regenerated with an added f projector that was set by agreement with VASP.", "In an intermetallic compound, boride, carbide or silicide of a transition metal, the gap in r²SCAN can be too wide as well as too narrow."], "caution": "Some of these results are doubtful; see the notes after them.", "structure": {"cell": {"a": 6.028, "b": 11.65, "c": 3.631}, "sites": [["Tb", "4g", 0.1269, 0.1496, 0], ["Mo", "4g", 0.1283, 0.4171, 0], ["B", "4h", 0.0243, 0.693, 0.5], ["B", "4h", 0.1137, 0.5472, 0.5], ["B", "4h", 0.1342, 0.9681, 0.5], ["B", "4h", 0.2146, 0.8142, 0.5]], "relaxed_in": "r²SCAN", "starting_structure": "a calculated one from the Materials Project"}, "values": {"electron_mass_mₑ": 0.53, "electron_masses_by_direction_mₑ": {"along c": 0.43, "along a": 0.44, "along b": 0.93}, "electron_density_of_states_mass_mₑ": 1.6, "effective_density_of_conduction_states_at_300_K_per_cm3": 5.1e+19, "conduction_bottom_at": "near k = (0.38, 0, 0.11)", "distance_to_the_next_conduction_band_eV": 0.05, "hole_mass_mₑ": 0.45, "hole_masses_by_direction_mₑ": {"along c": 0.24, "along a": 0.51, "along b": 1.9}, "hole_density_of_states_mass_mₑ": 1.1, "effective_density_of_valence_states_at_300_K_per_cm3": 3.1e+19, "valence_top_at": "near k = (0.27, 0, 0)", "distance_to_the_next_valence_band_eV": 0.0}, "ground_state": {"method": "r²SCAN", "program": "our DFT code", "energy_above_hull_meV_per_atom": 0, "magnetic_order_without_4f_moments": "none"}, "notes_on_the_results": {"notes": ["The gap of these bands, 0.27 eV, is well under HSE06's, 0.47, so a light band's mass is probably too light."], "on_the_method": {"known_error": "These bands' gap is far from HSE06's, which our tests don't cover, and a light band's mass can then be off by a factor of two or more."}}, "run_times": {"this_property": ["Our DFT code, r²SCAN single point with band energies, 6 runs (24 atoms, 135 k-points): from 9 s (bands at 50 k-points) to 25 s (bands at 320 k-points) on 16 vCPUs (AMD EPYC), summing to 1.8 min.", "Our DFT code, r²SCAN single point with band energies (24 atoms, 135 k-points, bands at 2 k-points): 16 s on 4 vCPUs (AMD EPYC).", "BoltzTraP2, band interpolation and Boltzmann transport (24 atoms, 7 bands, 797 irreducible k-points): 26 s on 4 vCPUs (AMD EPYC).", "Together these used 32 vCPU-minutes."]}}